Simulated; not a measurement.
{"formula": "YZr3Zn8", "space_group": "P3m1", "property": "electric field gradients and quadrupole couplings", "method": {"name": "r²SCAN", "program": "dft", "known_error": "In our tests on 74 crystals, none a known magnet or with a U, 83 quadrupole couplings lay typically 10% from the measured ones, but small ones can be far off, and in four salts with nearly degenerate d orbitals Fe's Mössbauer splittings were mostly 1.6 to 3 times too large."}, "notes": ["The gradients are for atoms at rest. Vzz is the tensor's principal value of largest size. A coupling is the size of eQVzz/h, for the isotope's tabulated quadrupole moment Q (Stone, IAEA, INDC(NDS)-0833, 2021). A site's number counts its element's sites in the structure's order.", "The gradients are those of the magnetic state, whose order, uneven filling of the orbitals or slight distortion can give a site a gradient or an asymmetry that the structure's symmetry forbids. Where it makes a site's atoms differ, the largest is given. An NQR line leaves out the hyperfine field of that order, which would split it.", "The remaining notes are on the crystal's structure and ground state.", "r²SCAN can give a metal moments that are too large, or that the real one lacks, and can choose the wrong order."], "caution": "Some of these results are doubtful; see the notes after them.", "structure": {"cell": {"a": 5.293, "c": 8.502}, "sites": [["Y", "1a", 0, 0, 0], ["Zr", "1a", 0, 0, 0.3781], ["Zr", "1b", "1/3", "2/3", 0.4965], ["Zr", "1b", "1/3", "2/3", 0.8567], ["Zn", "1c", "2/3", "1/3", 0.4321], ["Zn", "1c", "2/3", "1/3", 0.9314], ["Zn", "3d", 0.4956, 0.5044, 0.1867], ["Zn", "3d", 0.8361, 0.1639, 0.6805]], "relaxed_in": "r²SCAN", "starting_structure": "a calculated one from the Alexandria database"}, "values": {"sites": {"Y": {"Vzz_1e21_V_per_m2": 0.9, "asymmetry": 0.0}, "Zr1": {"Vzz_1e21_V_per_m2": 2.09, "asymmetry": 0.0, "isotope": "91Zr", "quadrupole_coupling_size_MHz": 8.88, "highest_NQR_line_MHz": 2.66}, "Zr2": {"Vzz_1e21_V_per_m2": 1.0, "asymmetry": 0.0, "isotope": "91Zr", "quadrupole_coupling_size_MHz": 4.25, "highest_NQR_line_MHz": 1.28}, "Zr3": {"Vzz_1e21_V_per_m2": 0.94, "asymmetry": 0.0, "isotope": "91Zr", "quadrupole_coupling_size_MHz": 4.0, "highest_NQR_line_MHz": 1.2}, "Zn1": {"Vzz_1e21_V_per_m2": 3.01, "asymmetry": 0.0, "Vzz_axis": "along c", "isotope": "67Zn", "quadrupole_coupling_size_MHz": 8.88, "highest_NQR_line_MHz": 2.67}, "Zn2": {"Vzz_1e21_V_per_m2": 2.55, "asymmetry": 0.0, "Vzz_axis": "along c", "isotope": "67Zn", "quadrupole_coupling_size_MHz": 7.52, "highest_NQR_line_MHz": 2.26}, "Zn3": {"Vzz_1e21_V_per_m2": 3.27, "asymmetry": 0.23, "Vzz_axis": "at right angles to c", "isotope": "67Zn", "quadrupole_coupling_size_MHz": 9.65, "highest_NQR_line_MHz": 2.86}, "Zn4": {"Vzz_1e21_V_per_m2": 3.63, "asymmetry": 0.61, "Vzz_axis": "at 31° to its shortest bond (to Zn)", "isotope": "67Zn", "quadrupole_coupling_size_MHz": 10.7, "highest_NQR_line_MHz": 3.02}}}, "ground_state": {"method": "r²SCAN", "program": "dft", "energy_above_hull_meV_per_atom": 57, "magnetic_order": "ferromagnetic"}, "notes_on_the_results": {"notes": ["At Y, Zr1, Zr2 and Zr3, a coarser mesh of k-points may change the gradient by up to a quarter, or by 0.04 × 10²¹ V/m² where it is small."]}, "run_times": {"this_property": ["r²SCAN single point with electric field gradients, 2 runs (12 atoms, spin-polarised): 62 s (450 k-points) and 1.7 min (1,125 k-points) on 16 vCPUs (AMD EPYC)."]}}